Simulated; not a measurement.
{"material": "amorphous SiO₂/largely crystalline HfO₂ with an oxide layer of 75% Be and 25% Ca", "family": "dipole layers between amorphous silica and largely crystalline hafnia", "design": {"dopant": "Be", "codopant": "Ca", "share": 25}, "added_cations_1e14_per_cm2": {"Be": 5.44, "Ca": 1.81}, "method": "Learned potentials made this structure. NEP89 quenched the two films, and PET-MAD relaxed them, and then, with every mass set to 25 u, melted the middle of the stack at 5000 K, held it at 3200 K for 4.5 ps, cooled it to 1400 K in 9 ps and then to 100 K, and relaxed it. r²SCAN at 500 eV (PAW, Γ point, dipole correction) then relaxed it for up to 12 steps, towards 0.12 eV/Å. Atoms tagged 0 stayed where the potentials put them, and those tagged 2 moved as one body. The undoped stacks' and crystalline oxides' values were calculated beforehand in the DFT code, with the same PAW files. A threshold shift is the vacuum step of a blank, which is the same stack with a layer of HfO₂, less this stack's.", "check_against_measurements": "This method missed its check: for six elements, differences between mean shifts were 0.32 V off, where 0.25 was allowed and predicting no change gives 0.44. That supports a large change's direction, and not its size. The other quantities are unchecked. No measured shift was compared for Be. No measured shift was compared for Ca.", "limits": "There is no silicon channel, gate metal or fixed charge, and the layer was put at the interface by hand. The potentials have no explicit long-range electrostatics. PET-MAD's energies favour large dipoles more than r²SCAN's do, so it probably exaggerates differences between layers. The slab's free faces can set its gap. The melt's height is fixed by an assumed volume for each oxide, which the added thickness mostly repeats.", "note": "This is one small glass. Its step scatters from glass to glass by 0.6 to 1.2 V, depending on the layer, so only the mean of many is a prediction. A state's shares are as the DFT code divides it among the atoms, and another division would give other shares.", "zero_of_the_shifts": "The blank only adds HfO₂ to HfO₂, which should shift nothing, yet its vacuum step lies 0.26 ± 0.05 V from that of the stack with no layer, for an unknown cause. So the zero of these shifts is unsure by about that much, and those from the blank were mostly more negative than the measured ones. This layer's mean shift is negative from the blank and positive from the stack with no layer, so the calculation doesn't show which way it moves a threshold.", "threshold_shift_of_all_cells_V": {"mean": -0.222, "standard_error": 0.069, "cells": 128, "mean_from_the_stack_with_no_layer": 0.042}, "r2SCAN": {"vacuum_step_hafnia_less_silica_eV": -0.765, "slab_gap_eV": 4.147, "highest_filled_state_shares": {"O": 0.96, "Si": 0.0, "Hf": 0.04, "Ca": 0.0, "Be": 0.0}, "lowest_empty_state_shares": {"O": 0.44, "Si": 0.0, "Hf": 0.56, "Ca": 0.0, "Be": 0.0}, "threshold_shift_V": -0.827, "largest_force_left_eV_per_angstrom": 0.05, "dopants": {"Be": {"effective_coordination_number": 3.11, "oxygen_bond_angstrom": 1.561, "share_of_its_oxygens_on_Si": 0.74, "share_of_its_oxygens_on_Hf": 0.42}, "Ca": {"effective_coordination_number": 4.88, "oxygen_bond_angstrom": 2.355, "share_of_its_oxygens_on_Si": 0.36, "share_of_its_oxygens_on_Hf": 0.82}}, "Si_O_Si_bridges": 39, "oxygens_on_one_Si": 17, "O_O_bonds": 0}, "structure_from_the_learned_potentials": {"cell_angstrom": [10.5, 10.5, 28.0], "elements": "O O O Si O O Si O O Si Si Si O O Si Si O Si O Si O Si Si Si O O Si O Si O O O Si Si O O Si O O Si O O Si O O O O O O O O O O Si O Si Si O O Si O O O O O O O O Si O O O O O O O Hf Hf Hf Hf Hf Hf O Hf O Hf O O O O Hf O Hf O O O Hf O O Hf O O O O O O Hf Hf O O O O Hf Hf O O O O O O O O O O Hf O O O O O Hf Hf Hf Hf O Hf O Hf O O O O O Hf O Ca Ca Be O Be Be O Be O O O O O Be Be", "tags": "1001000010000011101111011111001000101000010000101111001100011000011101012112222121111112122211222211221111112121212121112122212122112222121212211111111111111111", "positions_angstrom": [[1.813, 0.15, 13.34], [1.394, 6.51, 7.618], [8.62, 4.161, 5.361], [1.781, 7.135, 13.325], [8.257, 10.079, 8.9], [5.277, 7.773, 5.832], [3.845, 8.242, 6.4], [9.301, 0.424, 6.799], [4.801, 8.301, 10.378], [4.896, 7.31, 9.111], [1.675, 0.043, 8.986], [8.517, 4.153, 8.489], [9.757, 8.275, 7.532], [2.667, 0.768, 7.949], [7.621, 0.696, 9.898], [9.09, 2.944, 13.566], [4.557, 1.377, 12.503], [6.628, 7.547, 6.686], [4.426, 5.877, 9.764], [1.41, 0.821, 11.886], [4.085, 2.262, 10.086], [9.476, 7.799, 12.993], [4.367, 3.67, 6.403], [4.614, 7.953, 11.994], [8.278, 0.68, 17.044], [0.115, 3.479, 13.51], [9.663, 6.032, 10.681], [3.097, 7.755, 12.599], [2.022, 5.938, 6.235], [6.277, 7.185, 8.253], [8.228, 3.487, 12.356], [3.202, 4.806, 6.269], [3.911, 0.792, 6.939], [8.727, 9.536, 7.45], [6.673, 1.935, 9.539], [3.847, 7.892, 8.004], [2.563, 0.413, 14.749], [3.892, 2.138, 5.981], [4.679, 3.568, 7.993], [0.535, 7.675, 8.338], [0.061, 2.708, 6.529], [8.486, 3.534, 15.014], [7.195, 4.681, 6.031], [7.486, 8.92, 6.618], [1.434, 8.998, 8.582], [0.747, 5.16, 5.519], [1.505, 7.442, 14.916], [3.81, 9.864, 6.158], [10.34, 7.041, 9.638], [7.842, 0.429, 11.388], [5.27, 6.437, 12.179], [2.148, 2.296, 11.898], [7.202, 4.192, 7.569], [10.064, 4.243, 6.18], [0.172, 4.98, 11.237], [4.95, 5.17, 11.173], [5.148, 2.332, 8.921], [7.341, 6.294, 5.97], [0.371, 0.977, 8.785], [3.763, 2.475, 11.67], [2.077, 0.077, 10.558], [2.702, 7.331, 5.646], [9.688, 4.899, 7.632], [8.979, 2.593, 8.605], [5.714, 4.137, 5.553], [1.738, 5.512, 13.246], [3.965, 4.095, 11.932], [8.504, 4.942, 9.936], [9.943, 1.676, 7.654], [4.057, 10.251, 14.585], [5.21, 1.019, 7.934], [5.339, 9.166, 12.688], [10.09, 0.914, 22.639], [2.547, 1.796, 18.184], [6.618, 9.646, 15.187], [1.341, 3.307, 20.624], [3.094, 4.725, 21.105], [1.341, 2.062, 22.211], [8.347, 7.307, 22.214], [8.488, 5.406, 18.438], [6.593, 4.726, 21.104], [4.739, 5.067, 17.934], [6.215, 4.31, 10.763], [8.385, 10.307, 15.16], [4.691, 10.466, 17.059], [1.356, 0.071, 18.035], [3.972, 7.159, 18.05], [8.352, 8.556, 20.632], [5.942, 5.13, 16.19], [1.343, 5.835, 20.824], [10.094, 9.971, 21.117], [1.345, 8.556, 20.631], [1.404, 3.704, 18.129], [9.106, 8.776, 16.323], [10.097, 8.603, 22.594], [3.092, 8.605, 22.587], [8.342, 2.06, 22.209], [3.091, 3.357, 22.58], [3.251, 3.985, 16.813], [4.997, 8.992, 18.362], [10.092, 3.356, 22.585], [4.842, 0.586, 20.821], [9.275, 7.223, 18.492], [2.931, 1.964, 15.111], [5.752, 1.76, 15.543], [1.207, 5.988, 17.47], [6.781, 3.299, 16.204], [2.058, 7.201, 18.754], [4.844, 5.839, 20.816], [2.953, 4.97, 19.06], [6.59, 3.356, 22.575], [10.166, 4.557, 19.068], [3.091, 9.973, 21.114], [8.296, 8.903, 18.262], [3.097, 6.162, 22.633], [9.036, 5.62, 16.5], [8.345, 0.583, 20.825], [9.889, 10.156, 18.968], [9.24, 7.024, 14.391], [8.226, 3.347, 17.654], [3.092, 0.916, 22.636], [8.962, 9.343, 13.278], [1.34, 0.584, 20.826], [4.84, 3.313, 20.621], [6.592, 9.974, 21.113], [6.687, 9.986, 19.062], [6.594, 6.163, 22.632], [0.15, 1.927, 18.38], [8.348, 3.307, 20.623], [8.345, 5.836, 20.821], [8.796, 1.667, 18.682], [4.029, 2.011, 16.868], [4.841, 2.062, 22.205], [4.846, 7.309, 22.211], [10.093, 6.161, 22.637], [10.094, 4.722, 21.109], [0.435, 3.7, 16.392], [1.344, 7.308, 22.216], [8.786, 6.926, 11.747], [6.595, 8.605, 22.585], [2.98, 9.593, 18.978], [4.844, 8.561, 20.629], [6.59, 0.916, 22.634], [0.031, 7.208, 16.246], [8.842, 1.318, 13.814], [7.107, 7.124, 15.446], [2.028, 3.952, 14.83], [5.342, 0.018, 15.553], [10.349, 0.817, 11.734], [0.701, 4.571, 12.553], [9.066, 0.307, 12.394], [6.541, 5.201, 18.984], [4.708, 10.48, 13.115], [6.595, 7.945, 17.547], [0.534, 7.826, 12.53], [5.456, 3.095, 17.795], [1.061, 8.481, 17.617], [1.659, 0.001, 16.06], [9.522, 4.158, 16.068], [7.605, 4.142, 11.204]]}, "structure_after_r2SCAN": {"cell_angstrom": [10.5, 10.5, 28.0], "elements": "O O O Si O O Si O O Si Si Si O O Si Si O Si O Si O Si Si Si O O Si O Si O O O Si Si O O Si O O Si O O Si O O O O O O O O O O Si O Si Si O O Si O O O O O O O O Si O O O O O O O Hf Hf Hf Hf Hf Hf O Hf O Hf O O O O Hf O Hf O O O Hf O O Hf O O O O O O Hf Hf O O O O Hf Hf O O O O O O O O O O Hf O O O O O Hf Hf Hf Hf O Hf O Hf O O O O O Hf O Ca Ca Be O Be Be O Be O O O O O Be Be", "tags": "1001000010000011101111011111001000101000010000101111001100011000011101012112222121111112122211222211221111112121212121112122212122112222121212211111111111111111", "positions_angstrom": [[2.033, 0.164, 13.309], [1.394, 6.51, 7.618], [8.62, 4.161, 5.361], [1.955, 7.25, 13.224], [8.257, 10.079, 8.9], [5.277, 7.773, 5.832], [3.845, 8.242, 6.4], [9.301, 0.424, 6.799], [4.912, 8.344, 10.339], [4.896, 7.31, 9.111], [1.675, 0.043, 8.986], [8.517, 4.153, 8.489], [9.757, 8.275, 7.532], [2.667, 0.768, 7.949], [7.669, 0.736, 9.882], [9.307, 3.06, 13.487], [4.788, 1.409, 12.437], [6.628, 7.547, 6.686], [4.43, 5.898, 9.801], [1.58, 0.838, 11.874], [4.103, 2.325, 10.091], [9.661, 7.896, 12.93], [4.367, 3.67, 6.403], [4.791, 8.015, 11.956], [8.572, 0.864, 16.936], [0.332, 3.577, 13.401], [9.72, 6.033, 10.668], [3.274, 7.888, 12.537], [2.022, 5.938, 6.235], [6.277, 7.185, 8.253], [8.368, 3.609, 12.334], [3.202, 4.806, 6.269], [3.911, 0.792, 6.939], [8.727, 9.536, 7.45], [6.672, 1.937, 9.534], [3.847, 7.892, 8.004], [2.83, 0.526, 14.672], [3.892, 2.138, 5.981], [4.679, 3.568, 7.993], [0.535, 7.675, 8.338], [0.061, 2.708, 6.529], [8.781, 3.664, 14.947], [7.195, 4.681, 6.031], [7.486, 8.92, 6.618], [1.434, 8.998, 8.582], [0.747, 5.16, 5.519], [1.743, 7.538, 14.816], [3.81, 9.864, 6.158], [10.335, 7.073, 9.63], [8.002, 0.555, 11.361], [5.399, 6.482, 12.153], [2.315, 2.306, 11.933], [7.202, 4.192, 7.569], [10.064, 4.243, 6.18], [0.284, 4.995, 11.13], [5.032, 5.205, 11.184], [5.148, 2.332, 8.921], [7.341, 6.294, 5.97], [0.371, 0.977, 8.785], [3.914, 2.503, 11.693], [2.184, 0.092, 10.522], [2.702, 7.331, 5.646], [9.688, 4.899, 7.632], [8.979, 2.593, 8.605], [5.714, 4.137, 5.553], [1.916, 5.636, 13.078], [4.108, 4.117, 12.004], [8.545, 4.961, 9.93], [9.943, 1.676, 7.654], [4.325, 10.359, 14.533], [5.21, 1.019, 7.934], [5.578, 9.198, 12.636], [10.442, 1.081, 22.528], [2.866, 1.97, 18.061], [6.874, 9.766, 15.123], [1.693, 3.474, 20.512], [3.445, 4.891, 20.993], [1.693, 2.229, 22.1], [8.699, 7.473, 22.103], [8.813, 5.538, 18.34], [6.945, 4.892, 20.993], [5.061, 5.23, 17.804], [6.281, 4.34, 10.736], [8.63, 10.45, 15.091], [5.004, 10.64, 16.979], [1.678, 0.239, 17.967], [4.312, 7.326, 17.936], [8.704, 8.723, 20.521], [6.265, 5.267, 16.069], [1.694, 6.002, 20.713], [10.446, 10.137, 21.006], [1.696, 8.723, 20.52], [1.729, 3.882, 17.998], [9.416, 8.955, 16.231], [10.449, 8.77, 22.482], [3.444, 8.772, 22.476], [8.694, 2.226, 22.098], [3.442, 3.524, 22.468], [3.566, 4.157, 16.653], [5.329, 9.165, 18.264], [10.443, 3.522, 22.473], [5.194, 0.753, 20.709], [9.604, 7.365, 18.338], [3.203, 2.09, 14.966], [6.059, 1.89, 15.426], [1.54, 6.147, 17.382], [7.084, 3.421, 16.122], [2.398, 7.368, 18.64], [5.196, 6.006, 20.705], [3.302, 5.116, 18.942], [6.942, 3.523, 22.464], [10.507, 4.723, 18.959], [3.442, 10.14, 21.002], [8.621, 9.05, 18.171], [3.449, 6.329, 22.521], [9.362, 5.741, 16.41], [8.696, 0.75, 20.714], [10.213, 10.313, 18.86], [9.491, 7.153, 14.349], [8.518, 3.497, 17.585], [3.444, 1.083, 22.524], [9.14, 9.437, 13.193], [1.692, 0.751, 20.715], [5.192, 3.479, 20.51], [6.944, 10.14, 21.002], [7.026, 10.162, 18.956], [6.946, 6.329, 22.52], [0.462, 2.099, 18.277], [8.7, 3.474, 20.512], [8.697, 6.002, 20.709], [9.114, 1.828, 18.585], [4.319, 2.177, 16.726], [5.193, 2.229, 22.094], [5.197, 7.476, 22.1], [10.445, 6.327, 22.526], [10.446, 4.889, 20.998], [0.758, 3.858, 16.265], [1.696, 7.474, 22.104], [8.914, 6.948, 11.77], [6.947, 8.771, 22.473], [3.325, 9.773, 18.88], [5.195, 8.728, 20.517], [6.942, 1.083, 22.522], [0.301, 7.354, 16.19], [9.059, 1.44, 13.736], [7.361, 7.259, 15.358], [2.322, 4.09, 14.67], [5.63, 0.168, 15.484], [10.526, 0.867, 11.709], [0.884, 4.662, 12.437], [9.232, 0.396, 12.347], [6.863, 5.354, 18.871], [4.966, 10.525, 13.067], [6.925, 8.1, 17.466], [0.703, 7.933, 12.428], [5.74, 3.246, 17.678], [1.386, 8.639, 17.536], [1.95, 0.166, 16.003], [9.848, 4.308, 15.94], [7.674, 4.195, 11.189]]}, "run_times": ["melt and quench of 2 cells with the learned potential PET-MAD, 64 runs (160 atoms): 3,147 to 11,234 s each on 4 vCPUs (AMD EPYC, Intel Xeon).", "r²SCAN relaxation, 128 runs (160 atoms): 100 to 1,109 s each on 16 vCPUs (AMD EPYC, Intel Xeon).", "HSE06 single point, 4 runs (160 atoms): 388 to 697 s each on 16 vCPUs (AMD EPYC, Intel Xeon)."]}